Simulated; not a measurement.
{"series": "BO* → B* + O*, on the clean faces of conductors", "what_changes": "the face", "about": "These values are gathered from the members' own records, and the series may have further members that aren't given here. A pair of members is compared in the methods that have both. The methods disagree on it if two put it in opposite orders, each by more than any stated margin, and it's otherwise too close to tell if one is within that margin. Signs are counted likewise. A percentage is null where the mean size is within the margin. Agreement between methods doesn't show that they're right.", "quantities": [{"quantity": "the reaction's energy, in eV", "methods_and_checks": ["Plane-wave PAW DFT. rev-vdW-DF2 made the structures and vibrations, from starts that learned potentials proposed, and r²SCAN+rVV10, optB88-vdW and RPBE are single points on those structures. optB88-vdW is close kin to rev-vdW-DF2, so their agreement shows little, and RPBE has no dispersion, so it binds large fragments too weakly. A star marks what is adsorbed. Each fragment is alone in its cell on a clean face, where a film that grows is crowded and rough. Energies are electronic, with no zero-point energy unless they say so. Against 9 binding energies of H, O and small molecules on Ru, Rh and Ir, derived from measurements, the mean absolute error was 0.33 eV (29% of the mean size) in rev-vdW-DF2, 0.49 (43%) in r²SCAN+rVV10, 0.33 (29%) in optB88-vdW and 0.29 (25%) in RPBE. In rev-vdW-DF2, all of them were too strong. RPBE's error is mostly that of NH₃ and two alkanes, which it binds too weakly or not at all. In rev-vdW-DF2, 7 differences between them of over 0.2 eV (0.61 on average) were 25% off, and 100% had the right sign. So rev-vdW-DF2 missed our pass mark (0.2 eV and 25%, with differences under 50% off and 85% right in sign). Trends between faces are barely tested. No measured case had a halogen, a precursor or a large ligand, or was on Mo or a compound. No measured case had B, Si, P, a bare cluster or a C–C scission, and the error in an energy of formation grows with each atom."], "members": [{"member": "Al₃Sc(111)", "note": "B* moves an atom of the slab by 1.28 Å, so it doesn't simply lie on the face as that was cut. B* has an atom of B sunk below the slab's outer ones, and lies 0.09 eV in rev-vdW-DF2 under its lowest pose without that. Sites under a face weren't sought, so another face's or fragment's may have been missed.", "rev-vdW-DF2": -0.87, "r²SCAN+rVV10": -1.0, "optB88-vdW": -0.91, "RPBE": -0.63}, {"member": "Al₃Ta(110)", "rev-vdW-DF2": 0.76, "r²SCAN+rVV10": 0.79, "optB88-vdW": 0.69, "RPBE": 0.94}, {"member": "Al₃Ti(110)", "note": "B* moves an atom of the slab by 1.06 Å, so it doesn't simply lie on the face as that was cut.", "rev-vdW-DF2": 0.29, "r²SCAN+rVV10": 0.37, "optB88-vdW": 0.18, "RPBE": 0.58}, {"member": "C54-TiSi₂(111)", "note": "B* moves an atom of the slab by 1.21 Å, so it doesn't simply lie on the face as that was cut.", "rev-vdW-DF2": -0.36, "r²SCAN+rVV10": -0.44, "optB88-vdW": -0.36, "RPBE": -0.09}, {"member": "CoAl(110)", "rev-vdW-DF2": 0.65, "r²SCAN+rVV10": 0.59, "optB88-vdW": 0.62, "RPBE": 0.9}, {"member": "CoSi(100)", "rev-vdW-DF2": 1.37, "r²SCAN+rVV10": 1.39, "optB88-vdW": 1.38, "RPBE": 1.56}, {"member": "CoSi₂(111)", "rev-vdW-DF2": 1.57, "r²SCAN+rVV10": 1.45, "optB88-vdW": 1.66, "RPBE": 1.57}, {"member": "CsCl-type RuSi(110)", "rev-vdW-DF2": 1.29, "r²SCAN+rVV10": 1.15, "optB88-vdW": 1.31, "RPBE": 1.69}, {"member": "Ir(111)", "rev-vdW-DF2": 1.05, "r²SCAN+rVV10": 0.87, "optB88-vdW": 1.14, "RPBE": 1.36}, {"member": "Ir(211)", "rev-vdW-DF2": 0.23, "r²SCAN+rVV10": 0.12, "optB88-vdW": 0.31, "RPBE": 0.14}, {"member": "IrAl(110)", "rev-vdW-DF2": 0.95, "r²SCAN+rVV10": 0.89, "optB88-vdW": 1.0, "RPBE": 1.12}, {"member": "MnP-type RhSi(011)", "rev-vdW-DF2": 2.38, "r²SCAN+rVV10": 2.38, "optB88-vdW": 2.34, "RPBE": 2.33}, {"member": "Mo(110)", "rev-vdW-DF2": -0.23, "r²SCAN+rVV10": -0.32, "optB88-vdW": -0.21, "RPBE": -0.19}, {"member": "Mo(111)", "rev-vdW-DF2": 0.33, "r²SCAN+rVV10": 0.31, "optB88-vdW": 0.36, "RPBE": 0.42}, {"member": "Mo(321)", "rev-vdW-DF2": 0.05, "r²SCAN+rVV10": -0.04, "optB88-vdW": 0.08, "RPBE": 0.09}, {"member": "NbSi₂(10-12)", "note": "O* moves an atom of the slab by 0.78 Å, so it doesn't simply lie on the face as that was cut.", "rev-vdW-DF2": -0.67, "r²SCAN+rVV10": -0.74, "optB88-vdW": -0.78, "RPBE": -0.6}, {"member": "NiAl(110)", "rev-vdW-DF2": 0.68, "r²SCAN+rVV10": 0.6, "optB88-vdW": 0.62, "RPBE": 0.88}, {"member": "NiSi(111)", "rev-vdW-DF2": 0.02, "r²SCAN+rVV10": -0.05, "optB88-vdW": 0.0, "RPBE": 0.07}, {"member": "NiSi₂(111)", "rev-vdW-DF2": 1.8, "r²SCAN+rVV10": 2.0, "optB88-vdW": 1.69, "RPBE": 1.62}, {"member": "PtSi(011)", "note": "O* moves an atom of the slab by 1.6 Å, so it doesn't simply lie on the face as that was cut.", "rev-vdW-DF2": 1.69, "r²SCAN+rVV10": 1.47, "optB88-vdW": 1.65, "RPBE": 1.58}, {"member": "Rh(111)", "rev-vdW-DF2": 1.04, "r²SCAN+rVV10": 0.86, "optB88-vdW": 1.12, "RPBE": 1.36}, {"member": "Rh(211)", "rev-vdW-DF2": 0.86, "r²SCAN+rVV10": 0.83, "optB88-vdW": 0.95, "RPBE": 0.79}, {"member": "RhAl(110)", "rev-vdW-DF2": 1.0, "r²SCAN+rVV10": 0.91, "optB88-vdW": 0.98, "RPBE": 1.29}, {"member": "Ru(0001)", "rev-vdW-DF2": 0.36, "r²SCAN+rVV10": 0.24, "optB88-vdW": 0.42, "RPBE": 0.58}, {"member": "Ru(10-15)", "rev-vdW-DF2": 0.47, "r²SCAN+rVV10": 0.38, "optB88-vdW": 0.54, "RPBE": 0.42}, {"member": "RuAl(100)", "rev-vdW-DF2": 1.46, "r²SCAN+rVV10": 1.86, "optB88-vdW": 1.36, "RPBE": 1.35}, {"member": "TaSi₂(10-12)", "note": "O* moves an atom of the slab by 0.77 Å, so it doesn't simply lie on the face as that was cut.", "rev-vdW-DF2": -0.63, "r²SCAN+rVV10": -0.66, "optB88-vdW": -0.74, "RPBE": -0.57}, {"member": "W(110)", "rev-vdW-DF2": -0.43, "r²SCAN+rVV10": -0.58, "optB88-vdW": -0.4, "RPBE": -0.37}, {"member": "tetragonal MoSi₂(112)", "note": "B* moves an atom of the slab by 1.0 Å, so it doesn't simply lie on the face as that was cut. B* has an atom of B sunk below the slab's outer ones, and lies 0.69 eV in rev-vdW-DF2 under its lowest pose without that. Sites under a face weren't sought, so another face's or fragment's may have been missed.", "rev-vdW-DF2": 0.17, "r²SCAN+rVV10": 0.23, "optB88-vdW": 0.12, "RPBE": 0.36}, {"member": "tetragonal WSi₂(112)", "note": "B* has an atom of B sunk below the slab's outer ones, and lies 0.58 eV in rev-vdW-DF2 under its lowest pose without that. Sites under a face weren't sought, so another face's or fragment's may have been missed. O* moves distant atoms of the slab by up to 0.49 Å, so its energy may include a change of the face itself.", "rev-vdW-DF2": 0.31, "r²SCAN+rVV10": 0.26, "optB88-vdW": 0.28, "RPBE": 0.47}, {"member": "γ-TiAl(110)", "rev-vdW-DF2": -0.3, "r²SCAN+rVV10": -0.34, "optB88-vdW": -0.36, "RPBE": 0.04}, {"member": "δ-Ni₂Si(100)", "rev-vdW-DF2": 1.42, "r²SCAN+rVV10": 1.4, "optB88-vdW": 1.41, "RPBE": 1.42}, {"member": "θ-CuAl₂(001)", "rev-vdW-DF2": -0.71, "r²SCAN+rVV10": -0.74, "optB88-vdW": -0.74, "RPBE": -0.73}]}, {"quantity": "the barrier, as the rise from the reactants to the highest of them, the top and the products, in eV"}]}